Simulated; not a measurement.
{"film": "amorphous In–Ga oxide (In:Ga = 1:2)", "defect": "one added H", "method": "Plane-wave PAW DFT in VASP 6.6.1, with the potentials In_d, Ga_d_GW, Zn, O and H, at 450 eV, in a periodic amorphous cell of about 72 metal atoms, made self-consistent at the one k-point (¼, ¼, ¼). Each run begins with a rough one in PBEsol, which in a charged cell gives a BRMIX warning, as it starts from neutral atoms. Every run is a single point at a structure that r²SCAN relaxed in our DFT code, in a cell that a learned potential had quenched. A defect's structure is a minimum from a search about one site. It needn't be the lowest there, nor its charge the stable one. The cell has one defect for about 100 O, and a uniform background cancels any charge. Its O are matched to the perfect film's by the least movement, which also names any vacant site, and a distance from the defect is from the nearest of that site and its H. r²SCAN and LAK are meta-GGAs, and HSE06 is a screened hybrid. A quadrupole coupling, as NMR sees it, is C_Q = eQV_zz/h, where V_zz is the largest principal value in size of the electric field gradient at the nucleus, with the atoms at rest and no spin. η is that tensor's asymmetry, from 0 to 1, and near 1 the sign of C_Q means little. Q is 2.85783 for ²H, −25.58 for ¹⁷O, 772 for ¹¹⁵In, 107 for ⁷¹Ga and 122 for ⁶⁷Zn, in mb (Pyykkö, Mol. Phys. 116, 1328, 2018), the last good to 8%. The cores are frozen, so their polarisation is left out. The atoms described are any H, any hydroxyl's O, the nearest metal to any H on metal and, where electrons are trapped, the nearby metal or pair of metals whose spheres gain most s electrons in r²SCAN. Beside an H, those must also match the metals that hold the electrons in our DFT code. If that leaves no O or no metal, the most changed one is added, which is that within 4 Å whose 1s level the defect moves most, up or down. In, Ga and Zn count as bonded to O within 2.65, 2.35 and 2.5 Å, and to H within 2.45, 2.2 and 2.25, and H to O within 1.3.", "film's_making": "The film is modelled by 8 cubic, periodic and stoichiometric cells of 180 atoms, with no surface and no hydrogen of their own. A learned potential cooled each from a melt, at 10 K/ps from 1,900 to 700 K, at no pressure. r²SCAN relaxed the cells to zero pressure, though a cube keeps a shear stress of about 1 GPa, and aged them: it put a vacancy (neutral, and +2) or a proton at each O, or a hydride beside each metal atom, relaxed, undid that and relaxed again, and kept any form that was over 0.04 eV lower with no O–O or metal–metal bond. A wider search can still find lower ones. A sputtered or ALD film isn't made so, and its structure may differ.", "known_errors": "Against PySCF's r²SCAN with all electrons in 11 small molecules, the gradients at In, Ga and Zn were on average 10 to 12% too small with the usual potentials, and 2 to 4% with semicore ones, which free the next s and p shells. With either they were about 4% too small at O, and 3% too large at H. In four cells of amorphous InGaZnO₄, semicore potentials raised In's by 10%, Ga's by 9% and Zn's by 4%. No value here is corrected for that. In five defects' cells with the usual potentials, a cutoff of 600 eV or four k-points moved an element's in r²SCAN by under 1% on average. No larger cell was tried, and no second code has repeated a film.", "lab_check": "Against seven measured couplings of Zn, Ga and O in crystalline oxides and hydroxides, r²SCAN's median miss was 20%, which misses our bar of 15%, LAK's 20% and HSE06's 18%. r²SCAN's were 20 to 26% too small at three Ga, 43% at the one Zn, and up to 17% too large at three O. With semicore potentials, which we tried afterwards, its median miss was 18%. We found none at In or H, or in a film.", "series": "Quadrupole couplings: added H atoms in amorphous In–Ga oxide (In:Ga = 1:2)", "cell": {"name": "cell 2, site 166", "atoms_with_no_defect": "In24 Ga48 O108", "side_Å": 13.1, "film's_density_g/cm³": 5.82}, "charge": "−1", "hydrogen_is": "a hydroxyl", "atoms_within_4_Å_of_the_defect_or_described_below,_by_their_numbers_in_this_cell,_xyz_in_Å": "H 180: 0.00 0.00 0.00; O 118: -0.79 -0.55 -0.15; O 130: 1.92 -0.64 -0.55; O 73: -0.83 1.88 -1.26; Ga 49: -1.81 0.34 -1.54; In 2: 0.55 -2.31 -0.74; O 107: 0.37 -1.64 2.11; O 74: -0.16 1.42 2.42; In 12: -0.53 2.70 0.73; Ga 42: 0.92 -0.03 2.79; Ga 55: -1.49 -2.08 1.62; O 135: 1.55 2.70 0.31; O 146: 2.59 0.16 2.00; O 176: -2.32 -1.48 -2.04; O 119: -0.97 -3.29 0.22; O 166: -2.42 -0.41 2.54; O 125: 1.13 0.58 -3.34; Ga 29: 3.34 -1.31 0.40; O 85: 1.05 -2.22 -2.73; O 108: -3.56 0.59 -0.78; In 13: 2.61 -0.75 -2.53; Ga 56: -3.57 0.07 1.08; O 95: -3.23 -1.77 0.75; O 140: -2.91 1.89 1.47; Ga 51: -1.89 1.28 3.06; O 172: 2.42 -3.04 0.50; O 148: -1.81 0.82 -3.46; In 0: -1.55 5.07 -0.12", "about_this_form": ["In r²SCAN this form's highest filled level lies over the conduction edge or within 0.3 eV of it, so in a larger cell the band may take its electrons.", "Its H is bonded as at charge +1, and metals nearby trap the two further electrons. Except in Ga-rich films with no In, such forms nearly always lie over their site's form at +1 in HSE06, even with the Fermi level at the conduction edge."], "nuclei": [{"nucleus": "²H of atom 180", "is": "a hydroxyl's H", "neighbours_(and_how_many_O_each_metal_has)": "nearest O at 0.972 and 2.10 Å; its O has Ga at 1.95 Å (5 O), In at 2.29 Å (5 O)", "C_Q_MHz": {"r²SCAN": 0.277, "LAK": 0.276, "HSE06": 0.279}, "η": {"r²SCAN": 0.04, "LAK": 0.04, "HSE06": 0.04}}, {"nucleus": "¹⁷O of atom 118", "is": "a hydroxyl's O", "neighbours_(and_how_many_O_each_metal_has)": "Ga at 1.95 Å (5 O), In at 2.29 Å (5 O); H at 0.972 Å", "from_the_defect_Å": 0.97, "in_the_perfect_film": "Ga at 1.95 Å (5 O), In at 2.10 Å (5 O), In at 2.22 Å (5 O), Ga at 2.28 Å (6 O)", "moved_from_there_Å": 0.15, "in_the_perfect_film_in_r²SCAN": {"C_Q_MHz": -1.5, "η": 0.2}, "C_Q_MHz": {"r²SCAN": -5.67, "LAK": -5.94, "HSE06": -5.67}, "η": {"r²SCAN": 0.46, "LAK": 0.39, "HSE06": 0.49}}, {"nucleus": "¹¹⁵In of atom 12", "is": "a metal with a share of the trapped electrons", "neighbours": "O at 2.12, 2.15, 2.18 and 2.62 Å; nearest metal In at 2.72 Å", "from_the_defect_Å": 2.85, "in_the_perfect_film": "O at 2.05, 2.08, 2.10, 2.19 and 2.20 Å; nearest metal Ga at 2.99 Å", "moved_from_there_Å": 1.99, "s_electrons_gained_in_r²SCAN": 0.23, "in_the_perfect_film_in_r²SCAN": {"C_Q_MHz": -250, "η": 0.56}, "C_Q_MHz": {"r²SCAN": -272, "LAK": -289, "HSE06": -296}, "η": {"r²SCAN": 0.43, "LAK": 0.4, "HSE06": 0.41}}, {"nucleus": "¹¹⁵In of atom 0", "is": "a metal with a share of the trapped electrons", "neighbours": "O at 2.08, 2.15, 2.16, 2.23 and 2.30 Å; nearest metal In at 2.72 Å", "from_the_defect_Å": 5.31, "in_the_perfect_film": "O at 2.04, 2.11, 2.12, 2.13 and 2.19 Å; nearest metal Ga at 3.02 Å", "moved_from_there_Å": 0.15, "s_electrons_gained_in_r²SCAN": 0.05, "in_the_perfect_film_in_r²SCAN": {"C_Q_MHz": 323, "η": 0.62}, "C_Q_MHz": {"r²SCAN": 211, "LAK": 217, "HSE06": 225}, "η": {"r²SCAN": 0.1, "LAK": 0.1, "HSE06": 0.1}}], "other_atoms_within_4_Å": {"columns": "the atom (and its neighbours), its distance from the defect in Å, C_Q in MHz in the perfect film in r²SCAN, the same here in r²SCAN, LAK and HSE06, and η here in r²SCAN", "rows": ["O 130 (In2Ga, was In3Ga) 2.10 -2.19 2.48 2.28 2.60 0.89", "O 73 (In2Ga) 2.41 5.03 5.26 4.85 5.53 0.31", "Ga 49 (5 O) 2.41 -17.0 -21.1 -21.3 -22.0 0.68", "In 2 (5 O) 2.49 -306 -339 -337 -360 0.66", "O 107 (InGa2) 2.70 5.07 5.34 5.07 5.51 0.20", "O 74 (InGa2) 2.81 4.97 5.18 4.77 5.41 0.74", "Ga 42 (4 O) 2.94 20.3 10.4 10.5 11.0 0.16", "Ga 55 (5 O, was 6 O) 3.03 13.2 17.9 18.0 18.3 0.64", "O 135 (In2Ga) 3.13 5.19 5.14 4.67 5.41 0.44", "O 146 (In2Ga2) 3.28 1.47 1.65 1.52 1.76 0.30", "O 176 (Ga3) 3.43 4.17 4.31 4.02 4.49 0.35", "O 119 (InGa2) 3.44 4.91 4.95 4.67 5.14 0.10", "O 166 (Ga4) 3.54 1.91 1.93 1.83 2.02 0.64", "O 125 (InGa2) 3.57 -4.93 -5.16 -4.94 -5.30 0.82", "Ga 29 (5 O, was 6 O) 3.62 26.2 -29.8 -30.1 -31.0 0.75", "O 85 (In2Ga) 3.67 5.59 5.30 4.88 5.57 0.67", "O 108 (Ga3) 3.70 6.08 6.28 5.97 6.43 0.26", "In 13 (6 O) 3.71 139 165 164 172 0.29", "Ga 56 (5 O) 3.73 -11.0 8.5 8.5 8.7 0.87", "O 95 (Ga3) 3.76 4.35 4.41 4.07 4.58 0.41", "O 140 (InGa3, was Ga3) 3.77 4.90 4.20 4.01 4.38 0.83", "Ga 51 (5 O, was 4 O) 3.82 -22.6 -25.0 -25.1 -26.0 0.80", "O 172 (In2Ga2) 3.92 -2.55 -2.95 -2.84 -3.02 0.41", "O 148 (Ga3) 3.99 3.63 3.81 3.66 3.89 0.53"]}, "run_times": ["r²SCAN ground state, with core levels and field gradients, in VASP, 2 runs (180 to 181 atoms): 780 to 899 s each on 16 vCPUs (AMD EPYC).", "LAK ground state, with core levels and field gradients, in VASP (181 atoms): 968 s on 16 vCPUs (AMD EPYC).", "HSE06 ground state, with core levels and field gradients, in VASP (181 atoms): 2,704 s on 16 vCPUs (AMD EPYC)."]}